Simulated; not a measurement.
{"formula": "Mn2Co2IrPtAl2", "space_group": "P-4m2", "property": "relaxed structure and formation energy", "method": {"name": "r²SCAN", "program": "dft", "known_error": "On magnetic metals in our tests, it missed measured formation enthalpies by 0.08 eV per atom and volumes by 2% on average. Its competing phases and elements may have used any of our builds. Put on one zero, their energies agreed within 0.13 meV per atom in nine of ten, but about one magnetic run in fifty ended in another state."}, "notes": ["A learned potential took the relaxation's first steps, and DFT finished it. No distortion of lower symmetry was looked for, except any that an order of spins or orbitals brings, so the crystal may be unstable against one.", "The values with spin–orbit coupling rest on a further run, with no atom moved and the spins started along c. All the others leave it out.", "The hull is built from a list of measured and predicted phases of these elements, in the same method. Most of those were relaxed by a learned potential and then loosely by DFT, which in a few left the potential's cell as it was.", "In our tests the cohesive energies of 22 transition metals missed by 0.4 eV per atom on average, and a compound carries its elements' errors in proportion.", "The states at the Fermi level are averaged over about 0.1 eV.", "A label such as Co1 counts that element's sites, in the structure's order.", "Our list of phases has no other structure of this formula, so none was compared.", "r²SCAN puts the magnetic metals Cr, Fe and Co too low in energy beside many of their compounds, so one that has been made can seem unstable, most of all where that element is among its competing phases. In our tests, the formation energies of CoSb, Co₂P, Zr₂Co, HfCo₂, FeGe, FeSi and Cr₃Si lay about 0.1 to 0.2 eV per atom above measured ones, but those of Pt's alloys with Cr or Fe (CrPt₃, FePt, FePt₃ and Fe₃Pt) lay about as far below.", "r²SCAN can give a metal moments that are too large, or that the real one lacks, and can choose the wrong order."], "structure": {"cell": {"a": 4.188, "c": 5.912}, "sites": [["Mn", "2g", 0, 0.5, 0.246], ["Co", "1a", 0, 0, 0], ["Co", "1c", 0.5, 0.5, 0.5], ["Ir", "1b", 0.5, 0.5, 0], ["Pt", "1d", 0, 0, 0.5], ["Al", "2g", 0, 0.5, 0.753]], "relaxed_in": "r²SCAN", "before_relaxation": {"source": "a calculated one from the Open Quantum Materials Database", "space_group": "P-4m2", "cell": {"a": 4.195, "c": 5.922}, "sites": [["Mn", "2g", 0, 0.5, 0.2451], ["Co", "1a", 0, 0, 0], ["Co", "1c", 0.5, 0.5, 0.5], ["Ir", "1b", 0.5, 0.5, 0], ["Pt", "1d", 0, 0, 0.5], ["Al", "2g", 0, 0.5, 0.7529]]}}, "values": {"formation_energy_eV_per_atom": -0.648, "energy_above_hull_meV_per_atom": 14, "cohesive_energy_eV_per_atom": 5.14, "band_gap_eV": 0.0, "states_at_fermi_level_per_eV_per_atom": 0.3, "unenhanced_sommerfeld_coefficient_mJ_per_K2_per_mol_of_atoms": 0.7, "density_g_per_cm3": 10.71, "volume_Å3_per_atom": 12.96, "magnetic_order": "ferromagnetic", "kind_of_order_is_decided_in_this_method": true, "net_moment_μB_per_formula_unit": 9.22, "formation_energy_with_spin_orbit_eV_per_atom": -0.642, "band_gap_with_spin_orbit_eV": 0.0, "states_at_fermi_level_with_spin_orbit_per_eV_per_atom": 0.3, "dimensions_of_bonding": 3, "is_polar": false, "nearest_neighbours_Å": {"Co–Al": 2.55, "Mn–Co": 2.55, "Mn–Ir": 2.55, "Pt–Al": 2.57}, "neighbours": {"Mn": "4 Co (2 at 2.55 and 2 at 2.58 Å), 2 Ir at 2.55 Å, 2 Pt at 2.58 Å and 6 Al (1 at 2.91, 4 at 2.96 and 1 at 3.00 Å)", "Co1": "4 Mn at 2.55 Å, 4 Al at 2.55 Å, 2 Pt at 2.96 Å and 4 Ir at 2.96 Å", "Co2": "4 Al at 2.57 Å, 4 Mn at 2.58 Å, 2 Ir at 2.96 Å and 4 Pt at 2.96 Å", "Ir": "4 Mn at 2.55 Å, 4 Al at 2.55 Å and 6 Co at 2.96 Å", "Pt": "4 Al at 2.57 Å, 4 Mn at 2.58 Å and 6 Co at 2.96 Å", "Al": "4 Co (2 at 2.55 and 2 at 2.57 Å), 2 Ir at 2.55 Å, 2 Pt at 2.57 Å and 6 Mn (1 at 2.91, 4 at 2.96 and 1 at 3.00 Å)"}, "lowest_mixture_of_other_formulas": [{"formula": "MnCoPtAl", "space_group": "F-43m", "share_of_atoms": 0.5, "formation_energy_eV_per_atom": -0.711, "structure_is_from": "OQMD"}, {"formula": "IrAl", "space_group": "Pm-3m", "share_of_atoms": 0.25, "formation_energy_eV_per_atom": -1.037, "structure_is_from": "the Materials Project"}, {"formula": "MnCo2", "space_group": "Cmmm", "share_of_atoms": 0.125, "formation_energy_eV_per_atom": -0.151, "structure_is_from": "our own calculations"}, {"formula": "Mn2Co", "space_group": "I4/mmm", "share_of_atoms": 0.125, "formation_energy_eV_per_atom": -0.227, "structure_is_from": "our own calculations"}], "energy_above_that_mixture_meV_per_atom": 14}, "notes_on_the_results": {"notes": ["The formation energy is relative to antiferromagnetic δ-Mn (lower in r²SCAN than its usual form), ferromagnetic fcc Co (lower in r²SCAN than its usual form), fcc Ir, fcc Pt and fcc Al."]}, "run_times": {"relaxation_and_ground_state": ["The learned potential PET-OMat, first guess at the structure, which DFT may not use (8 atoms): 9 s on 4 vCPUs (AMD EPYC).", "r²SCAN single point, 11 runs (spin-polarised): from 25 s (8 atoms, 288 k-points, light settings) to 86 s (16 atoms, 144 k-points, light settings) on 4 vCPUs (Intel Xeon), summing to 8.2 min.", "r²SCAN single point, 5 runs (spin-polarised): from 17 s (16 atoms, 144 k-points, light settings) to 44 s (16 atoms, 432 k-points) on 16 vCPUs, summing to 2.5 min.", "r²SCAN relaxation, 5 runs (spin-polarised): from 10 s (8 atoms, 392 k-points, 2 steps) to 93 s (16 atoms, 200 k-points, 7 steps) on 16 vCPUs, summing to 2.8 min.", "r²SCAN single point with band energies (8 atoms, 864 k-points, bands at 207 k-points, spin-polarised): 12 s on 16 vCPUs (AMD EPYC).", "r²SCAN single point with density of states (8 atoms, 245 k-points, 1,960-point k-mesh for the density of states, spin-polarised): 18 s on 16 vCPUs (Intel Xeon).", "r²SCAN+SOC single point with density of states (8 atoms, 245 k-points, 1,960-point k-mesh for the density of states): 35 s on 16 vCPUs (AMD EPYC).", "Together these used 2.2 vCPU-hours."]}}